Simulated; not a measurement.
{"formula": "Li3OsCl8", "space_group": "C222", "property": "Bader charges", "method": {"name": "r²SCAN, with Bader's analysis of the density", "program": "our DFT code", "known_error": "In our tests on over 100 crystals, our DFT code's and VASP's mean charges of an element differed by 0.01 e in the median, and by about 0.3 e at most, in perchlorates, where our DFT code's match a calculation with all the electrons."}, "notes": ["Sites are numbered by element in the order of the structure's list, and are given only where an element's atoms differ by 0.05 e or more.", "A Bader charge is not an oxidation state: in a salt it's usually smaller, and in an alloy it also counts how the atoms share the space.", "Our own script averages the atoms' charges, and gives any maximum of the density on a bond between two like atoms of a non-metal or metalloid to those atoms.", "The values leave out spin–orbit coupling.", "The remaining notes are on the crystal's structure and ground state.", "With spin–orbit coupling a gap in r²SCAN is usually too narrow, so it needn't be nearer the real one than the gap without.", "The magnetic orders were compared without spin–orbit coupling, which is strong on Os, and can change which is lowest.", "r²SCAN can choose the wrong magnetic order, or give one to a crystal that really has none."], "caution": "The crystal's structure or ground state is in some doubt; see the notes after the results.", "structure": {"cell": {"a": 7.433, "b": 9.917, "c": 7.502}, "sites": [["Li", "2a", 0, 0, 0], ["Li", "4k", 0.25, 0.25, 0.819], ["Os", "2d", 0, 0, 0.5], ["Cl", "4g", 0, 0.2392, 0], ["Cl", "4h", 0, 0.2309, 0.5], ["Cl", "8l", 0.2229, 0.0024, 0.7177]], "relaxed_in": "r²SCAN", "starting_structure": "a calculated one from the Alexandria database"}, "values": {"mean_charges_e": {"Li": 0.91, "Os": 1.71, "Cl": -0.56}, "charges_of_unlike_sites_e": {"Cl1": -0.85, "Cl2": -0.41, "Cl3": -0.48}, "mean_basin_volumes_Å3": {"Li": 3.7, "Os": 13.0, "Cl": 31.1}}, "ground_state": {"method": "r²SCAN", "program": "our DFT code", "energy_above_hull_meV_per_atom": 41, "magnetic_order": "antiferromagnetic"}, "notes_on_the_results": {"notes": ["The remaining notes are on the crystal's structure and ground state.", "Without a U, the gap in r²SCAN of a compound with moments on an open d shell can be several times too narrow."]}, "run_times": {"this_property": ["Our DFT code, r²SCAN single point with Bader charges (24 atoms, 72 k-points, spin-polarised): 34 s on 16 vCPUs (Intel Xeon)."]}}